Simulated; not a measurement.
{"formula": "MnFe2F6", "space_group": "P4_2/mnm", "property": "electric field gradients and quadrupole couplings", "method": {"name": "r²SCAN+U (U = 1.7 eV on Mn and 2.5 eV on Fe)", "program": "dft", "known_error": "In our tests on 74 crystals, none a known magnet or with a U, 83 quadrupole couplings lay typically 10% from the measured ones, but small ones can be far off, and in four salts with nearly degenerate d orbitals Fe's Mössbauer splittings were mostly 1.6 to 3 times too large."}, "notes": ["The gradients are for atoms at rest. Vzz is the tensor's principal value of largest size. A coupling is the size of eQVzz/h, for the isotope's tabulated quadrupole moment Q (Stone, IAEA, INDC(NDS)-0833, 2021). A site's number counts its element's sites in the structure's order.", "The gradients are those of the magnetic state, whose order, uneven filling of the orbitals or slight distortion can give a site a gradient or an asymmetry that the structure's symmetry forbids. Where it makes a site's atoms differ, the largest is given. An NQR line leaves out the hyperfine field of that order, which would split it.", "The remaining notes are on the crystal's structure and ground state.", "In our tests on five chlorides and bromides, the gap in r²SCAN with a U was up to 1.5 eV too narrow. We have tested no fluoride, whose gap may be several eV too narrow.", "r²SCAN+U can choose the wrong magnetic order, or give one to a crystal that really has none."], "caution": "The crystal's structure or ground state is in some doubt; see the notes after the results.", "structure": {"cell": {"a": 4.768, "c": 9.95}, "sites": [["Mn", "2a", 0, 0, 0], ["Fe", "4e", 0, 0, 0.3334], ["F", "4f", 0.3071, 0.3071, 0], ["F", "8j", 0.2986, 0.2986, 0.3322]], "relaxed_in": "r²SCAN+U (U = 1.7 eV on Mn and 2.5 eV on Fe)", "starting_structure": "a calculated one from the Alexandria database"}, "values": {"sites": {"Mn": {"Vzz_1e21_V_per_m2": 3.45, "asymmetry": 0.76, "Vzz_axis": "at right angles to c", "isotope": "55Mn", "quadrupole_coupling_size_MHz": 27.5, "highest_NQR_line_MHz": 7.57}, "Fe": {"Vzz_1e21_V_per_m2": 17.2, "asymmetry": 0.28}, "F1": {"Vzz_1e21_V_per_m2": -5.4, "asymmetry": 0.17}, "F2": {"Vzz_1e21_V_per_m2": -6.15, "asymmetry": 0.62}}}, "ground_state": {"method": "r²SCAN+U", "program": "dft", "energy_above_hull_meV_per_atom": 2, "magnetic_order": "antiferromagnetic"}, "notes_on_the_results": {"notes": ["By Löwdin's projections, Mn's d orbitals hold 5.18 electrons, and dxy + dx²−y² − (dxz + dyz)/2 − dz² is +0.02, with z along the axis of Vzz. These counts move charge from anions to cations, so they compare only between sites with like neighbours, and to about 0.03 electron. A positive imbalance makes Vzz more positive, but uneven p orbitals, which aren't counted, often outweigh it.", "The remaining notes are on the crystal's structure and ground state.", "The electrons with a U may settle in several states, and this is the lowest that a search found in this cell."]}, "run_times": {"this_property": ["r²SCAN+U single point with electric field gradients (18 atoms, 192 k-points, spin-polarised): 19 s on 16 vCPUs (AMD EPYC).", "r²SCAN+U single point (18 atoms, 192 k-points, spin-polarised): 24 s on 16 vCPUs (AMD EPYC).", "Together these used 11 vCPU-minutes."]}}